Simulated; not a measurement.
{"subject": "A step of wet etching: the Sn–O bond of Sn(OH)₃–OSn(OH)₃, attacked in water by H₃PO₄, with 4 further water molecules", "context": "The cluster is a free molecule that stands for one site of SnO₂, with no lattice to hold it. A metal starts with at most four neighbours here, fewer than it has in many solids, and so may react far more easily than its film. Its levels include its uptake of water, which is taken to be fast, so they aren't like for like with a nonmetal's. It can take up only the case's own few waters, which it shares with any second metal, so it may still have too few. The etchant is met in hot phosphoric acid. Clusters and etchants are crossed systematically, so this needn't be a workable etch, and one step's rate isn't a film's etch rate.", "cluster_smiles": "[OH][Sn]([OH])([OH])[O:2][Sn:1]([OH])([OH])[OH]", "etchant_smiles": "[OH:3]P(O)(O)=O", "numbered_atoms": "1 is the centre, 2 leaves it, and 3 or an atom like it attacks. Protons on N, O, S and halogens are free to move, so the names are of the starting forms.", "total_charge": 0, "method": {"search": "A learned potential (OrbMol-v2), with a correction for the solvent that we fitted to DFT, searched at random for the complexes, intermediates and saddles, with protons passing directly or by way of the other molecules. It kept only paths on which the named etchant breaks the named bond, though a water may bind the centre too, and which leave the cluster's other bonds whole. So an attack by another of the molecules, on another bond or on a capping group may be faster. It also left out structures with a further bridge to a metal, which can be much lower. Most of that search ran on a quicker network that we taught to copy the potential, which then refined the lowest. A second search tried more of the waters on each metal, and other ways of sharing them and their protons, at the minima and saddles of the likelier paths, and a third did so again at those that then seemed to decide the barrier. DFT converged those that seemed clearly lower, and ωB97M-V chose among them. B3LYP-D4 binds each of a metal's ligands about 10 kJ/mol more weakly than ωB97M-V. That, and its liking for H₃O⁺, were then allowed for in choosing those forms, the paths and the side wells. All structures are closed shells, so no path by way of radicals, or of the solid's own electrons and holes, was searched.", "structures_and_vibrations": "B3LYP-D4 in PySCF, in a C-PCM continuum of water with SMD's radii (but at least 2 Å for metals), then converged the lowest candidates, followed each saddle downhill to both its ends by relaxations in short steps, and gave the vibrations, by differences of its forces. Its basis is def2-SVP on H to F, and def2-TZVP on heavier atoms without the main groups' f functions, with diffuse functions on N, chalcogens and halogens. Every structure, vibration and energy here is from DFT or beyond. ", "energies": "Final energies are single points by PySCF, in the def2-TZVPD basis with density fitting, in SMD's continuum of water at 25 °C, with SMD18's radii for Br and I and at least 2 Å for each metal. Elements past Kr have def2's scalar-relativistic core potentials, and there is no other relativity, no spin–orbit coupling and no counterpoise correction. The second continuum is C-PCM, with 1.2 times the van der Waals radii (1.32 Å for H, and at least 2.4 Å for metals) and no surface tensions. The values in a vacuum are on the same structures. There most ions with two or more negative charges don't bind their last electrons, which only the basis holds in. CCSD(T) is a composite estimate of its basis limit in a vacuum, with ωB97M-V's solvation energy added: Hartree–Fock in quadruple zeta, MP2's correlation extrapolated from triple and quadruple zeta (both by PySCF), and Psi4's DLPNO-CCSD(T) less its local MP2 in triple zeta, with its normal cut-offs, but for a tight one on pairs and looser ones on triples. The bases are jun-cc-pV(n+d)Z for H, B to F and Al to Cl, cc-pwCVnZ for the d block, and aug-cc-pwCVnZ less its highest diffuse shell for the heavier p block, with core potentials from Cu on. The d block's outer cores and the heavier p block's d shells are correlated, and other cores are frozen. On 14 small reactions of ours, the local approximation was 0.014 eV (0.6% of their mean size) from canonical CCSD(T) on average, and at most 0.04 eV (3%), and bound every complex a little too weakly.", "charges_and_bond_orders": "Charges, Wiberg's bond orders (both in intrinsic atomic orbitals) and frontier levels are ωB97M-V's in SMD. Atoms are numbered by their lines in that point's own structure, and angles are in degrees.", "free_energies": "A free energy adds to each method's energy the zero-point and thermal terms of a rigid rotor and harmonic oscillator, with Grimme's free-rotor entropy for soft modes, at 1 mol/L. Each state is the lowest arrangement that was found for it, with no symmetry number or entropy of conformers, so values are for one bond. Changes of conformer and of hydrogen bonds, the moves of protons away from an intermediate's centre or within the reactants' and products' complexes, and a metal's uptake of water are all taken to be fast.", "barriers_and_rates": "The barrier is the largest rise in free energy along the path, from the separate reactants, their complex, or any intermediate that is reached before that rise's top. B3LYP-D4, with estimated thermal terms, judges which minima off the path are so reached. But where such a minimum seemed deep enough to raise the barrier, and its way in lay within about 30 kJ/mol of that top, ωB97M-V at 25 °C settles it for all methods. Every method's barrier is along the path that is lowest by ωB97M-V, which needn't be its own lowest. Rates are Eyring's, with no tunnelling or recrossing. The continuum is that of pure water at 25 °C at every temperature, which is a rough stand-in for a hot or concentrated bath, and its own entropy is counted in the energy. Bringing molecules together costs a gas's entropy here, so a barrier from the separate reactants probably grows too fast with temperature, by roughly 15 kJ/mol in 100 K, and these rates give no reliable activation energy."}, "known_errors": "These calculations missed their check against measurements, in every method. On 31 measured rates of molecules in water, ωB97M-V's barriers are 13 kJ/mol (17%) off on average, which is over a hundredfold in rate. It orders 49 of 53 clearly different pairs of molecules' rates rightly, but its differences are about as far off as the measured ones are large. Against 19 etch rates of Si, Ge and their compounds, each taken as one site's barrier, it's 27 kJ/mol (30%) off, and orders only 16 of 21 clear pairs rightly, so it doesn't predict selectivities. Its 22 activation energies are 30 kJ/mol (51%) too low on average. No molecule tested an oxidation, fluoride's attack on Si, or any bond of Si or Ge but Si–O, and nothing tested HfO₂, ZrO₂, a low-k film or any III–V compound but AlN. For metals, ωB97M-V's barriers are 15 kJ/mol (29%) too low on average for eight exchanges on dissolved Al and Ga. Against nine etch rates of metals' oxides they are 44 (54%) too low, and order only 8 of 14 clear pairs rightly. In our own tests, three new searches in place of the one, with an earlier and less thorough way of following them up, moved 102 barriers by 4 kJ/mol (6%) on average, 13 of them by over 10, and by at most 26. Converging and vibrating the structures again in a triple-zeta basis on every atom moved 21 smaller cases' barriers by 1.2 kJ/mol (1.4%) on average, and by at most 4. The forces leave out the grid's response. Adding it, on a finer grid, moved 34 structures' free energies by 0.3 kJ/mol on average (0.4% of a typical barrier), and by at most 3.", "separate_reactants": {"about": "The zero of every level is the cluster alone at 1 mol/L, and the etchant together with its waters at 1 mol/L, each in the continuum. Its metal has taken up no more water there, so the other levels include any that it then binds.", "cluster": {"centre": "Sn6", "centre's_charge": 2.04, "centre's_neighbours": [{"atoms": "Sn6–O5", "group": "O(Sn), which leaves", "length_ang": 1.967, "bond_order": 0.71, "charge": -1.03, "hydrogen_bonds_accepted": 0}, {"atoms": "Sn6–O7", "group": "OH", "length_ang": 1.975, "bond_order": 0.72, "charge": -0.91, "hydrogen_bonds_accepted": 0, "angle_from_the_leaving_atom": 105}, {"atoms": "Sn6–O8", "group": "OH", "length_ang": 1.995, "bond_order": 0.66, "charge": -0.9, "hydrogen_bonds_accepted": 1, "angle_from_the_leaving_atom": 103}, {"atoms": "Sn6–O9", "group": "OH", "length_ang": 1.979, "bond_order": 0.71, "charge": -0.91, "hydrogen_bonds_accepted": 0, "angle_from_the_leaving_atom": 114}], "highest_filled_eV": -11.376, "lowest_empty_eV": -0.592}, "etchant_with_its_waters": {"molecules": "H₃PO₄ + 4 H₂O", "highest_filled_eV": -11.133}}, "mechanism": "binding first: the metal takes a new group, beside its waters or in place of one, and the bond breaks afterwards", "lowest_path_found": [{"point": "the reactants' complex", "molecules": "Sn₂H₁₅O₁₁⁺ + H₂PO₄⁻", "free_energy_at_25_C_kJ_per_mol": {"ωB97M-V": -108.8, "PBE0-D3(BJ)": -93.9, "r²SCAN-D4": -123.0, "LC-ωPBE-D3(BJ)": -108.3, "ωB97M-V in C-PCM": -109.1}, "energy_without_thermal_terms_by_ωB97M-V_kJ_per_mol": -204.2, "centre": "Sn6", "centre's_charge": 1.98, "centre's_neighbours": [{"atoms": "Sn6–O5", "group": "OH(Sn), which leaves", "length_ang": 2.085, "bond_order": 0.43, "charge": -0.86, "hydrogen_bonds_accepted": 0}, {"atoms": "Sn6–O7", "group": "OH", "length_ang": 2.049, "bond_order": 0.54, "charge": -0.88, "hydrogen_bonds_accepted": 1, "angle_from_the_leaving_atom": 87}, {"atoms": "Sn6–O8", "group": "OH₂", "length_ang": 2.241, "bond_order": 0.31, "charge": -0.71, "hydrogen_bonds_accepted": 0, "angle_from_the_leaving_atom": 84}, {"atoms": "Sn6–O9", "group": "OH", "length_ang": 2.032, "bond_order": 0.57, "charge": -0.89, "hydrogen_bonds_accepted": 1, "angle_from_the_leaving_atom": 83}, {"atoms": "Sn6–O17", "group": "OH₂", "length_ang": 2.174, "bond_order": 0.36, "charge": -0.73, "hydrogen_bonds_accepted": 0, "angle_from_the_leaving_atom": 84}, {"atoms": "Sn6–O18", "group": "OH", "length_ang": 2.009, "bond_order": 0.65, "charge": -0.94, "hydrogen_bonds_accepted": 0, "angle_from_the_leaving_atom": 176}]}, {"point": "saddle 1", "what": "Between the two ends of its descents, Sn6–O14 forms.", "unstable_mode_per_cm": "71i", "that_mode_mostly_changes": ["Sn6–O14"], "free_energy_at_25_C_kJ_per_mol": {"ωB97M-V": -80.0, "PBE0-D3(BJ)": -68.5, "r²SCAN-D4": -94.8, "LC-ωPBE-D3(BJ)": -79.9, "ωB97M-V in C-PCM": -81.4}, "energy_without_thermal_terms_by_ωB97M-V_kJ_per_mol": -169.4, "centre": "Sn6", "centre's_charge": 1.98, "centre's_neighbours": [{"atoms": "Sn6–O5", "group": "OH(Sn), which leaves", "length_ang": 2.05, "bond_order": 0.52, "charge": -0.85, "hydrogen_bonds_accepted": 0}, {"atoms": "Sn6–O7", "group": "OH", "length_ang": 1.991, "bond_order": 0.68, "charge": -0.93, "hydrogen_bonds_accepted": 0, "angle_from_the_leaving_atom": 137}, {"atoms": "Sn6–O8", "group": "OH", "length_ang": 1.989, "bond_order": 0.68, "charge": -0.93, "hydrogen_bonds_accepted": 0, "angle_from_the_leaving_atom": 109}, {"atoms": "Sn6–O9", "group": "OH", "length_ang": 2.049, "bond_order": 0.55, "charge": -0.86, "hydrogen_bonds_accepted": 1, "angle_from_the_leaving_atom": 90}, {"atoms": "Sn6–O14", "group": "O(P)", "length_ang": 2.983, "bond_order": 0.07, "charge": -1.01, "hydrogen_bonds_accepted": 2, "angle_from_the_leaving_atom": 73}, {"atoms": "Sn6–O18", "group": "OH₂", "length_ang": 2.197, "bond_order": 0.35, "charge": -0.72, "hydrogen_bonds_accepted": 0, "angle_from_the_leaving_atom": 84}], "other_imaginary_modes_counted_as_real_per_cm": ["20i"]}, {"point": "intermediate 1", "what": "an intermediate with the bond whole, and a new group other than water on the metal", "molecules": "Sn₂H₁₅PO₁₄ + H₂O", "free_energy_at_25_C_kJ_per_mol": {"ωB97M-V": -124.3, "PBE0-D3(BJ)": -107.0, "r²SCAN-D4": -137.3, "LC-ωPBE-D3(BJ)": -123.7, "ωB97M-V in C-PCM": -131.8}, "energy_without_thermal_terms_by_ωB97M-V_kJ_per_mol": -220.1, "centre": "Sn6", "centre's_charge": 1.96, "centre's_neighbours": [{"atoms": "Sn6–O5", "group": "OH(Sn), which leaves", "length_ang": 2.138, "bond_order": 0.39, "charge": -0.84, "hydrogen_bonds_accepted": 0}, {"atoms": "Sn6–O7", "group": "OH", "length_ang": 2.016, "bond_order": 0.63, "charge": -0.95, "hydrogen_bonds_accepted": 0, "angle_from_the_leaving_atom": 174}, {"atoms": "Sn6–O8", "group": "OH", "length_ang": 2.034, "bond_order": 0.57, "charge": -0.9, "hydrogen_bonds_accepted": 1, "angle_from_the_leaving_atom": 86}, {"atoms": "Sn6–O9", "group": "OH₂", "length_ang": 2.229, "bond_order": 0.32, "charge": -0.73, "hydrogen_bonds_accepted": 0, "angle_from_the_leaving_atom": 80}, {"atoms": "Sn6–O13", "group": "O(P)", "length_ang": 2.088, "bond_order": 0.46, "charge": -1.01, "hydrogen_bonds_accepted": 0, "angle_from_the_leaving_atom": 88}, {"atoms": "Sn6–O18", "group": "OH", "length_ang": 2.067, "bond_order": 0.51, "charge": -0.87, "hydrogen_bonds_accepted": 2, "angle_from_the_leaving_atom": 85}]}, {"point": "held point 1", "what": "No lower saddle was found for this part, in which Sn6–O5 breaks. In its place this is the structure relaxed with O5–Sn6 held apart, from which DFT falls to the bonded side when it's let go.", "force_left_on_that_bond_eV_per_ang": 0.07, "free_energy_at_25_C_kJ_per_mol": {"ωB97M-V": -79.7, "PBE0-D3(BJ)": -70.1, "r²SCAN-D4": -93.3, "LC-ωPBE-D3(BJ)": -82.4, "ωB97M-V in C-PCM": -76.5}, "energy_without_thermal_terms_by_ωB97M-V_kJ_per_mol": -159.0, "centre": "Sn6", "centre's_charge": 2.0, "centre's_neighbours": [{"atoms": "Sn6–O5", "group": "OH(Sn), which leaves", "length_ang": 3.648, "bond_order": 0, "charge": -0.85, "hydrogen_bonds_accepted": 1}, {"atoms": "Sn6–O7", "group": "OH", "length_ang": 2.015, "bond_order": 0.6, "charge": -0.86, "hydrogen_bonds_accepted": 1, "angle_from_the_leaving_atom": 63}, {"atoms": "Sn6–O8", "group": "OH", "length_ang": 2.01, "bond_order": 0.65, "charge": -0.94, "hydrogen_bonds_accepted": 0, "angle_from_the_leaving_atom": 87}, {"atoms": "Sn6–O9", "group": "OH", "length_ang": 1.985, "bond_order": 0.69, "charge": -0.93, "hydrogen_bonds_accepted": 0, "angle_from_the_leaving_atom": 167}, {"atoms": "Sn6–O12", "group": "O(P)", "length_ang": 2.029, "bond_order": 0.52, "charge": -0.99, "hydrogen_bonds_accepted": 0, "angle_from_the_leaving_atom": 75}, {"atoms": "Sn6–O18", "group": "OH₂", "length_ang": 2.173, "bond_order": 0.36, "charge": -0.72, "hydrogen_bonds_accepted": 0, "angle_from_the_leaving_atom": 80}]}, {"point": "the products' complex", "molecules": "SnH₉PO₉ + SnH₆O₅ + H₂O", "free_energy_at_25_C_kJ_per_mol": {"ωB97M-V": -97.8, "PBE0-D3(BJ)": -83.7, "r²SCAN-D4": -110.9, "LC-ωPBE-D3(BJ)": -96.2, "ωB97M-V in C-PCM": -109.3}, "energy_without_thermal_terms_by_ωB97M-V_kJ_per_mol": -188.9, "centre": "Sn6", "centre's_charge": 1.96, "centre's_neighbours": [{"atoms": "Sn6–O5", "group": "OH(Sn), which leaves", "length_ang": 3.96, "bond_order": 0, "charge": -0.88, "hydrogen_bonds_accepted": 1}, {"atoms": "Sn6–O7", "group": "OH", "length_ang": 2.012, "bond_order": 0.64, "charge": -0.95, "hydrogen_bonds_accepted": 0}, {"atoms": "Sn6–O8", "group": "OH₂", "length_ang": 2.171, "bond_order": 0.36, "charge": -0.72, "hydrogen_bonds_accepted": 0}, {"atoms": "Sn6–O9", "group": "OH", "length_ang": 2.058, "bond_order": 0.53, "charge": -0.88, "hydrogen_bonds_accepted": 2}, {"atoms": "Sn6–O12", "group": "O(P)", "length_ang": 2.138, "bond_order": 0.4, "charge": -0.99, "hydrogen_bonds_accepted": 0}, {"atoms": "Sn6–O16", "group": "OH", "length_ang": 2.056, "bond_order": 0.54, "charge": -0.89, "hydrogen_bonds_accepted": 1}, {"atoms": "Sn6–O18", "group": "OH₂", "length_ang": 2.142, "bond_order": 0.4, "charge": -0.73, "hydrogen_bonds_accepted": 0}]}], "barrier": {"at_25_C_kJ_per_mol": {"ωB97M-V": 44.7, "PBE0-D3(BJ)": 36.9, "r²SCAN-D4": 44.0, "LC-ωPBE-D3(BJ)": 41.4, "ωB97M-V in C-PCM": 55.2}, "range_over_the_methods_kJ_per_mol": 18.3, "that_range_as_percent_of_ωB97M-V's_barrier": 41, "by_ωB97M-V_it_runs": "from intermediate 1 to held point 1", "its_parts_by_ωB97M-V_kJ_per_mol": {"energy_in_a_vacuum": 138.1, "the_continuum": -77.0, "zero_point_energy": -12.5, "thermal_enthalpy": 2.1, "minus_T_times_entropy": -6.0}, "the_same_rise_by_the_structures'_B3LYP-D4_kJ_per_mol": 33.9}, "rates": [{"celsius": 25, "barrier_by_ωB97M-V_kJ_per_mol": 44.7, "log10_of_the_rate_per_second_with_1_mol_per_L_of_etchant": {"ωB97M-V": 5.0, "PBE0-D3(BJ)": 6.3, "r²SCAN-D4": 5.1, "LC-ωPBE-D3(BJ)": 5.5, "ωB97M-V in C-PCM": 3.1}}, {"celsius": 80, "barrier_by_ωB97M-V_kJ_per_mol": 44.2, "log10_of_the_rate_per_second_with_1_mol_per_L_of_etchant": {"ωB97M-V": 6.3, "PBE0-D3(BJ)": 7.4, "r²SCAN-D4": 6.4, "LC-ωPBE-D3(BJ)": 6.8, "ωB97M-V in C-PCM": 4.8}}, {"celsius": 160, "barrier_by_ωB97M-V_kJ_per_mol": 44.0, "log10_of_the_rate_per_second_with_1_mol_per_L_of_etchant": {"ωB97M-V": 7.6, "PBE0-D3(BJ)": 8.5, "r²SCAN-D4": 7.8, "LC-ωPBE-D3(BJ)": 8.1, "ωB97M-V in C-PCM": 6.4}}], "other_minima": [{"point": "intermediate 2", "what": "an intermediate with the bond whole, and a new group other than water on the metal", "molecules": "Sn₂H₁₃PO₁₃ + 2 H₂O", "free_energy_at_25_C_kJ_per_mol": {"ωB97M-V": -123.1, "PBE0-D3(BJ)": -106.6, "r²SCAN-D4": -134.0, "LC-ωPBE-D3(BJ)": -122.4, "ωB97M-V in C-PCM": -126.7}, "energy_without_thermal_terms_by_ωB97M-V_kJ_per_mol": -212.1, "centre": "Sn6", "centre's_charge": 1.97, "centre's_neighbours": [{"atoms": "Sn6–O5", "group": "OH(Sn), which leaves", "length_ang": 2.099, "bond_order": 0.45, "charge": -0.85, "hydrogen_bonds_accepted": 0}, {"atoms": "Sn6–O7", "group": "OH", "length_ang": 1.998, "bond_order": 0.66, "charge": -0.93, "hydrogen_bonds_accepted": 0, "angle_from_the_leaving_atom": 97}, {"atoms": "Sn6–O8", "group": "OH", "length_ang": 2.026, "bond_order": 0.58, "charge": -0.88, "hydrogen_bonds_accepted": 1, "angle_from_the_leaving_atom": 87}, {"atoms": "Sn6–O9", "group": "OH₂", "length_ang": 2.159, "bond_order": 0.38, "charge": -0.72, "hydrogen_bonds_accepted": 0, "angle_from_the_leaving_atom": 176}, {"atoms": "Sn6–O12", "group": "O(P)", "length_ang": 2.161, "bond_order": 0.39, "charge": -1.01, "hydrogen_bonds_accepted": 1, "angle_from_the_leaving_atom": 87}, {"atoms": "Sn6–O14", "group": "O(P)", "length_ang": 2.159, "bond_order": 0.38, "charge": -0.99, "hydrogen_bonds_accepted": 1, "angle_from_the_leaving_atom": 90}]}], "ways_into_side_wells": [{"from": "intermediate 1", "to": "intermediate 2", "point": "saddle 2", "what": "Between the two ends of its descents, Sn6–O14 forms and H27 moves from O14 to O17.", "unstable_mode_per_cm": "123i", "that_mode_mostly_changes": ["O17–H27", "O14–H27"], "free_energy_at_25_C_kJ_per_mol": {"ωB97M-V": -105.9, "PBE0-D3(BJ)": -91.2, "r²SCAN-D4": -118.1, "LC-ωPBE-D3(BJ)": -106.2, "ωB97M-V in C-PCM": -115.7}, "energy_without_thermal_terms_by_ωB97M-V_kJ_per_mol": -189.6, "centre": "Sn6", "centre's_charge": 1.97, "centre's_neighbours": [{"atoms": "Sn6–O5", "group": "OH(Sn), which leaves", "length_ang": 2.104, "bond_order": 0.41, "charge": -0.84, "hydrogen_bonds_accepted": 0}, {"atoms": "Sn6–O7", "group": "OH", "length_ang": 2.026, "bond_order": 0.57, "charge": -0.88, "hydrogen_bonds_accepted": 1, "angle_from_the_leaving_atom": 86}, {"atoms": "Sn6–O8", "group": "OH", "length_ang": 2.009, "bond_order": 0.65, "charge": -0.94, "hydrogen_bonds_accepted": 0, "angle_from_the_leaving_atom": 171}, {"atoms": "Sn6–O9", "group": "OH", "length_ang": 2.014, "bond_order": 0.61, "charge": -0.9, "hydrogen_bonds_accepted": 1, "angle_from_the_leaving_atom": 85}, {"atoms": "Sn6–O12", "group": "O(P)", "length_ang": 2.11, "bond_order": 0.43, "charge": -1.02, "hydrogen_bonds_accepted": 0, "angle_from_the_leaving_atom": 83}, {"atoms": "Sn6–O14", "group": "OH(P)", "length_ang": 2.486, "bond_order": 0.17, "charge": -0.9, "hydrogen_bonds_accepted": 0, "angle_from_the_leaving_atom": 79}], "other_changing_bonds": [{"atoms": "O14–H27", "length_ang": 1.105, "bond_order": 0.53}, {"atoms": "O17–H27", "length_ang": 1.343, "bond_order": 0.3}]}], "net_reaction": {"about": "That bond's reaction with the neutral reagent, between separate molecules in the continuum with no explicit water, each at 1 mol/L but for water, which is pure. Against eight measured equilibria, ωB97M-V's net reactions are 28 kJ/mol (109%) too favourable for the four in which HF replaces a borate's OH, and 6 (47%) off on average for the rest.", "smiles": "O=P(O)(O)O + [OH][Sn]([OH])([OH])[O][Sn]([OH])([OH])[OH] >> O=P(O)(O)[O][Sn]([OH])([OH])[OH] + [OH][Sn]([OH])([OH])[OH]", "free_energy_at_25_C_kJ_per_mol": {"ωB97M-V": -15.8, "PBE0-D3(BJ)": -16.9, "r²SCAN-D4": -14.6, "LC-ωPBE-D3(BJ)": -17.3, "CCSD(T)": -12.1, "ωB97M-V in C-PCM": -7.7}, "energy_without_thermal_terms_by_ωB97M-V_kJ_per_mol": -6.9}, "other_saddles_or_held_points": {"about": "These are the structures' own B3LYP-D4 energies, with no thermal terms, above the reactants' complex. None is on the paths above.", "list": [{"between": ["intermediate 2", "a side reaction's product"], "is_a_saddle": true, "energy_kJ_per_mol": 32.6, "changing_bonds_ang": ["O–H 1.30", "Sn–O 3.16", "O–H 1.12"]}, {"between": ["intermediate 2", "an intermediate with the bond whole, and a new group other than water on the metal"], "is_a_saddle": true, "energy_kJ_per_mol": 51.8, "changing_bonds_ang": ["O–H 1.22", "O–H 1.21"]}, {"between": ["intermediate 1", "an intermediate with the bond whole, and a new group other than water on the metal"], "is_a_saddle": true, "energy_kJ_per_mol": 57.4, "changing_bonds_ang": ["O–H 1.16", "O–H 1.27"]}, {"between": ["the products' complex", "an intermediate with the bond whole, and a new group other than water on the metal"], "is_a_saddle": true, "energy_kJ_per_mol": 77.7, "changing_bonds_ang": ["O–Sn 3.14"]}, {"between": ["the products' complex", "an intermediate with the bond whole, and a new group other than water on the metal"], "is_a_saddle": true, "energy_kJ_per_mol": 78.3, "changing_bonds_ang": ["O–Sn 3.57"]}]}, "starts_in_the_search": 9315, "doubts": ["Some of these results are doubtful; see the notes after them."], "series": ["M(OH)₃–OM(OH)₃, in which what changes is the element M", "Sn(OH)₃ bound to a metal through O, in which what changes is the group that leaves", "Sn(OH)₃–OSn(OH)₃ with each etchant"], "structures_ang": {"the separate cluster": ["O -0.421 2.334 -2.634", "Sn 0.180 0.632 -1.827", "O -1.184 -0.805 -1.900", "O 1.748 0.266 -2.974", "O 0.705 0.895 0.064", "Sn 0.072 -0.106 1.635", "O -0.636 1.274 2.857", "O -1.339 -1.302 0.886", "O 1.493 -1.067 2.622", "H -1.204 2.687 -2.177", "H -1.347 -1.128 -0.982", "H 2.152 -0.593 -2.761", "H -0.697 0.946 3.771", "H -1.331 -2.187 1.290", "H 1.810 -1.846 2.132"], "the reactants' complex": ["O 0.812 1.616 2.062", "Sn 1.286 1.626 -0.071", "O 2.702 2.955 0.433", "O 1.801 1.121 -1.972", "O -0.075 0.074 -0.171", "Sn -1.985 -0.389 0.527", "O -1.360 0.308 2.350", "O -1.048 -2.344 1.096", "O -2.204 -1.201 -1.322", "O -0.267 -2.661 -2.352", "P 1.240 -2.587 -1.840", "O 1.943 -1.419 -2.664", "O 1.918 -3.869 -2.171", "O 1.209 -2.165 -0.362", "O -0.285 2.863 -0.499", "O 2.673 -0.055 0.547", "O -2.481 1.605 -0.184", "O -3.853 -0.881 1.077", "H -0.084 1.146 2.259", "H 3.291 3.135 -0.318", "H 2.644 1.518 -2.244", "H -2.073 0.728 2.858", "H -0.857 -2.426 2.046", "H -3.017 -1.727 -1.386", "H -0.957 -2.060 -1.920", "H 0.788 2.493 2.481", "H -3.124 2.089 0.363", "H 0.421 -0.786 -0.300", "H -0.202 3.742 -0.096", "H 2.313 -0.943 0.274", "H 2.835 -0.105 1.505", "H -1.645 2.204 -0.292", "H 1.831 -0.465 -2.348", "H -0.177 -2.475 0.620", "H -4.015 -0.666 2.010"], "saddle 1": ["O 1.388 -0.493 2.108", "Sn 1.316 -1.688 0.440", "O 1.178 -2.520 -1.568", "O 0.465 -3.335 1.235", "O -0.643 -0.847 0.073", "Sn -1.575 0.057 -1.514", "O -1.398 1.768 -2.517", "O -3.284 -0.895 -1.873", "O -0.417 -1.039 -2.801", "O 1.328 2.068 1.915", "P 0.230 2.615 0.923", "O -1.161 2.470 1.493", "O 0.524 4.184 0.886", "O 0.422 1.999 -0.450", "O 3.224 -2.311 0.614", "O -1.317 -0.175 2.580", "O 2.043 0.044 -0.662", "O -2.736 1.090 0.039", "H 2.081 -0.787 2.721", "H 0.857 -3.438 -1.569", "H -0.501 -3.299 1.154", "H 2.240 -0.107 -1.602", "H -3.169 -1.531 -2.598", "H 0.019 -0.473 -3.460", "H 1.380 1.048 1.981", "H -1.374 0.790 2.429", "H 1.426 0.861 -0.606", "H 1.381 4.424 0.492", "H 3.326 -3.217 0.283", "H -1.047 -0.611 0.962", "H 0.530 -1.959 -2.161", "H -2.163 1.709 0.623", "H -0.360 -0.320 2.751", "H -0.764 2.292 -1.988", "H -3.453 1.631 -0.334"], "intermediate 1": ["O 1.906 -0.917 -0.887", "Sn 1.799 1.235 -0.498", "O 3.624 1.475 -1.273", "O 1.615 3.182 -0.084", "O -0.052 0.731 0.381", "Sn -1.633 -0.617 -0.124", "O -3.215 -1.831 -0.415", "O -2.656 1.031 -0.738", "O -2.202 -0.102 1.969", "O 0.514 -3.616 2.538", "P 0.397 -2.091 2.037", "O -0.198 -1.223 3.123", "O -0.549 -2.143 0.800", "O 1.819 -1.742 1.618", "O 2.561 0.707 1.477", "O 0.711 1.295 -2.360", "O -1.282 2.902 -2.052", "O -0.550 -0.951 -1.852", "H 1.056 -1.199 -1.337", "H 4.016 0.621 -1.516", "H 0.687 3.432 0.050", "H -3.010 -2.735 -0.126", "H -3.523 0.791 -1.100", "H -3.058 -0.478 2.236", "H -0.321 -3.979 2.879", "H 1.916 -1.398 -0.002", "H -1.750 3.145 -2.866", "H -0.314 1.371 1.063", "H 3.526 0.792 1.569", "H -0.020 2.010 -2.313", "H 0.186 0.441 -2.426", "H -1.866 2.233 -1.592", "H -1.488 -0.512 2.573", "H 2.316 -0.263 1.693", "H -0.961 -1.597 -2.446"], "held point 1": ["O -0.500 -1.482 -0.718", "Sn -0.647 -1.451 1.360", "O 3.482 -1.205 1.159", "O -1.688 -3.181 1.215", "O 0.356 0.327 1.289", "Sn -0.917 2.291 -1.508", "O -2.123 2.067 0.089", "O 0.009 3.870 -0.677", "O -1.860 2.997 -3.107", "O 1.742 -0.854 -1.867", "P 2.066 0.687 -1.718", "O 0.804 1.462 -2.192", "O 2.257 0.966 -0.178", "O 3.288 1.030 -2.483", "O 1.264 -2.548 1.447", "O -0.679 -1.282 3.380", "O -2.483 -0.257 1.162", "O -1.701 0.335 -2.038", "H -0.784 -2.345 -1.061", "H 3.235 -0.370 0.706", "H -1.834 -3.577 2.089", "H -2.347 0.654 0.725", "H 0.850 4.052 -1.127", "H -1.736 3.958 -3.178", "H 0.886 -1.144 -1.406", "H 1.440 0.711 0.437", "H -3.210 -0.696 0.690", "H -2.661 0.251 -1.904", "H 2.119 -2.009 1.345", "H 0.437 0.731 2.166", "H 3.869 -0.934 2.006", "H -1.080 -2.061 3.796", "H 1.328 -3.291 0.823", "H -1.926 2.726 0.776", "H -1.259 -0.426 -1.498"], "the products' complex": ["O 0.572 1.469 3.142", "Sn 1.848 0.564 1.572", "O 0.002 -3.073 0.211", "O 1.443 2.241 0.513", "O 2.829 -0.185 -0.069", "Sn -0.713 -0.112 -1.839", "O -0.362 -0.423 -3.795", "O 0.605 1.614 -1.822", "O -1.868 -1.739 -1.335", "O -2.972 1.436 0.418", "P -2.034 0.374 1.112", "O -0.740 0.275 0.264", "O -2.758 -1.032 1.020", "O -1.819 0.739 2.542", "O 1.156 -1.207 2.152", "O -2.337 1.131 -2.050", "O 3.361 1.004 2.802", "O 1.036 -1.297 -1.483", "H 0.807 1.168 4.037", "H -0.845 -2.895 -0.253", "H 0.814 2.827 0.966", "H 0.950 1.899 -0.895", "H 1.370 1.554 -2.418", "H -2.423 -2.059 -2.063", "H -0.400 1.212 2.993", "H -2.586 -1.448 0.116", "H 4.204 0.676 2.452", "H 0.803 -2.075 -0.903", "H 0.781 -1.745 1.426", "H 3.283 0.515 -0.566", "H 0.147 -4.030 0.162", "H -2.843 1.428 -0.598", "H -2.098 1.959 -2.498", "H -1.014 0.056 -4.332", "H 1.800 -0.820 -0.980"], "intermediate 2": ["O 4.311 0.647 -0.113", "Sn 2.460 0.154 -0.736", "O 1.940 0.620 1.361", "O 2.605 -1.845 0.207", "O 0.492 -0.518 -1.140", "Sn -1.096 -1.073 0.115", "O -2.042 -2.231 -1.210", "O 0.196 -2.355 1.005", "O -2.660 -1.551 1.525", "O -0.469 2.723 0.028", "P -1.469 1.683 0.642", "O -2.069 0.762 -0.481", "O -2.485 2.402 1.466", "O -0.649 0.579 1.431", "O 1.707 2.015 -1.139", "O -0.840 0.885 -3.011", "O 3.091 -0.503 -2.537", "O -3.960 0.396 2.578", "H 4.963 0.438 -0.801", "H 0.948 0.666 1.520", "H 1.698 -2.139 0.570", "H -1.472 -2.408 -1.976", "H 0.053 -2.450 1.960", "H -3.305 -2.202 1.199", "H 0.387 2.387 -0.440", "H -3.191 -0.781 1.959", "H -1.464 1.084 -2.282", "H 0.122 -0.011 -1.917", "H 2.361 2.708 -0.956", "H -0.394 1.726 -3.195", "H 2.308 0.011 2.024", "H 2.903 -2.537 -0.408", "H 2.361 -0.896 -3.041", "H -3.856 0.408 3.542", "H -3.488 1.206 2.250"], "saddle 2": ["O 1.297 0.259 2.636", "Sn 1.459 -0.702 0.849", "O 1.264 -1.413 -1.169", "O 0.045 -2.281 1.481", "O -0.403 0.209 0.511", "Sn -1.205 1.512 -0.933", "O -0.104 0.471 -2.279", "O -1.702 2.929 -2.267", "O -2.876 0.408 -0.723", "O 0.728 2.793 2.261", "P 0.116 3.396 0.942", "O -1.326 2.838 0.704", "O 0.209 4.874 0.985", "O 0.869 2.730 -0.301", "O 2.966 -1.934 1.314", "O -0.422 -3.365 -1.626", "O 2.472 0.918 0.045", "O -2.228 -2.148 0.069", "H 2.101 0.195 3.175", "H 0.684 -2.233 -1.295", "H 0.379 -3.191 1.401", "H 2.922 0.719 -0.792", "H -2.038 3.720 -1.816", "H -3.533 0.583 -1.416", "H 0.900 1.796 2.364", "H -1.173 -3.031 -1.081", "H 1.649 1.964 -0.137", "H -0.840 -2.246 1.004", "H 3.356 -2.329 0.517", "H -0.906 0.272 1.339", "H 0.798 -0.684 -1.709", "H -3.029 -2.593 0.384", "H -0.201 -4.232 -1.252", "H 0.282 1.040 -2.963", "H -2.508 -1.241 -0.226"]}, "notes_on_the_results": {"doubts": ["The highest point of the climb is held point 1, and no saddle, so the barrier is only a rough one."]}, "run_times": ["search by a learned potential (OrbMol-v2) plus a model of solvation (35 atoms): 1,006 s on 32 vCPUs (AMD EPYC).", "convergence of saddles, with the descents to their ends, by B3LYP-D4 in C-PCM water, in PySCF, 11 runs (35 atoms): 828 to 5,540 s each on 16 vCPUs (AMD EPYC, Intel Xeon).", "relaxation of the lowest candidates by B3LYP-D4 in C-PCM water, in PySCF, 8 runs (35 atoms): 150 to 1,250 s each on 16 vCPUs (AMD EPYC, Intel Xeon).", "search by a learned potential (OrbMol-v2) plus a model of solvation, 7 runs (14 to 35 atoms): 139 to 2,398 s each on 16 vCPUs (AMD EPYC, Intel Xeon).", "vibrations by B3LYP-D4 in C-PCM water, in PySCF, 18 runs (35 atoms): 1,068 to 2,205 s each on 32 vCPUs (AMD EPYC, Intel Xeon).", "def2-TZVPD single points in PySCF, in four functionals in SMD water, and in ωB97M-V also in C-PCM and a vacuum, 17 runs (35 atoms): 761 to 1,732 s each on 16 vCPUs (AMD EPYC, Intel Xeon).", "relaxed scan of a bond by B3LYP-D4 in C-PCM water, in PySCF (35 atoms): 1,255 s on 16 vCPUs (AMD EPYC).", "relaxation of the lowest candidates by B3LYP-D4 in C-PCM water, in PySCF, 4 runs (14 to 20 atoms): 146 to 288 s each on 8 vCPUs (AMD EPYC).", "vibrations by B3LYP-D4 in C-PCM water, in PySCF, 4 runs (14 to 20 atoms): 228 to 352 s each on 16 vCPUs (AMD EPYC, Intel Xeon).", "def2-TZVPD single points in PySCF, in four functionals in SMD water, and in ωB97M-V also in C-PCM and a vacuum, 6 runs (8 to 20 atoms): 89 to 464 s each on 4 vCPUs (AMD EPYC, Intel Xeon).", "search by a learned potential (OrbMol-v2) plus a model of solvation, 2 runs (8 to 9 atoms): 143 to 161 s each on 4 vCPUs (AMD EPYC).", "relaxation of the lowest candidates by B3LYP-D4 in C-PCM water, in PySCF, 2 runs (8 to 9 atoms): 66 to 108 s each on 4 vCPUs (AMD EPYC).", "vibrations by B3LYP-D4 in C-PCM water, in PySCF, 2 runs (8 to 9 atoms): 79 to 149 s each on 4 vCPUs (AMD EPYC, Intel Xeon)."]}